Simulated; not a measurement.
{"formula": "KMgCl3", "space_group": "P4/mbm", "property": "lattice thermal conductivity", "of": {"temperature_K": 300}, "method": {"name": "harmonic phonons by finite displacements in r²SCAN", "program": "Our DFT code for the forces and phonopy 4.13 for the interpolation, with our own scripts for the force constants and sums", "known_error": "In our tests of r²SCAN, 11 of 136 crystals with a measured structure had an imaginary mode, and in 7 crystals whose lowest mode was at 20i to 73i cm⁻¹, VASP's lay within 9 cm⁻¹ of it."}, "notes": ["The remaining notes are on the crystal's structure and ground state.", "The gap of a halide in r²SCAN is typically 25 to 35% too narrow, by our tests."], "caution": "Some of these results are doubtful; see the notes after them.", "values": {"conductivity_W_per_m_K": null}, "structure": {"cell": {"a": 6.912, "c": 5.058}, "sites": [["K", "2c", 0, 0.5, 0.5], ["Mg", "2a", 0, 0, 0], ["Cl", "2b", 0, 0, 0.5], ["Cl", "4g", 0.2006, 0.7006, 0]], "relaxed_in": "r²SCAN", "starting_structure": "a calculated one from the Materials Cloud three-dimensional crystals database, as copied in the data set Massive Atomic Diversity"}, "ground_state": {"method": "r²SCAN", "program": "our DFT code", "energy_above_hull_meV_per_atom": 13, "magnetic_order": "none"}, "notes_on_the_results": {"notes": ["No conductivity was calculated, since the Boltzmann equation needs every phonon to be real.", "There are imaginary modes at 1 of the 7 wavevectors that were calculated. The lowest calculated mode is 31i cm⁻¹ at Z. It has 76% of its kinetic energy on Cl and 24% on K. Cl moves furthest. So the crystal would distort at 0 K, unless zero-point motion prevents it. Heat can make such a structure stable, which harmonic phonons can't show.", "The remaining notes are on the crystal's structure and ground state.", "The crystal lies 13 meV per atom above another structure of this formula, one from Alexandria in space group Pnma."]}, "run_times": {"this_property": ["Our DFT code, r²SCAN single point, 9 runs (10 atoms, 64 k-points): 8 to 16 s each on 4 vCPUs (AMD EPYC), summing to 2.1 min.", "Our DFT code, r²SCAN single point, 27 runs: from 5 s (20 atoms, 32 k-points) to 24 s (40 atoms, 16 k-points) on 16 vCPUs (AMD EPYC), summing to 5.3 min.", "Our DFT code, r²SCAN DFPT permittivity and Born charges with their ground state (10 atoms, 48 k-points, further k-points of its own for the field's response): 17 s on 4 vCPUs (AMD EPYC).", "phonopy, phonon spectrum and thermal properties from given force constants (10 atoms): 2 s on 4 vCPUs (AMD EPYC).", "phonopy, phonon density of states from given force constants (10 atoms): 2 s on 4 vCPUs (AMD EPYC).", "Together these used 94 vCPU-minutes."]}}